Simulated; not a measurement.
{"formula": "K2Fe(SO4)2·2H2O", "space_group": "P-1", "property": "electronic permittivity and Born charges", "method": {"name": "HSE06 perturbation theory, with the ions held, on the structure from r²SCAN+U (U = 2.5 eV on Fe), in its magnetic order", "program": "dft", "known_error": "In our tests of HSE06 on 15 magnetic insulators, beside four in which it gave no value or didn't finish, the electronic permittivity was typically 6% from the measured one, and no crystal's mean error was much over 10%, except in two compounds of Eu, whose values were 20 and 51% too high, but no tested crystal was molecular or hydrogen-bonded."}, "notes": ["The indices and the reflectance, at normal incidence, hold well below the gap and above the vibrations, and the polarisability is by Clausius and Mossotti's relation. A single permittivity is a mean over directions, and the single index and the reflectance follow from the mean electronic permittivity. The principal indices are listed lowest first, and the birefringence is their spread.", "Tensors have x along a and y in the plane of a and b, and a Born tensor is that of the atom at its site's listed position, with a row for each direction of the field. An element's sites are numbered in the structure's order.", "The structure's stability wasn't tested in HSE06.", "The remaining notes are on the crystal's structure and ground state.", "In our tests on oxides, the gap in r²SCAN with a U missed measured ones by 0.5 eV on average, and was about as often too wide as too narrow.", "r²SCAN+U can choose the wrong magnetic order, or give one to a crystal that really has none."], "values": {"electronic_permittivity": 2.34, "refractive_index": 1.53, "principal_refractive_indices": [1.491, 1.54, 1.562], "birefringence": 0.071, "reflectance_below_the_gap": 0.044, "electronic_polarisability_Å3_per_formula_unit": 16.5, "electronic_permittivity_tensor": [[2.43, -0.03, 0], [-0.03, 2.28, 0.07], [0, 0.07, 2.32]], "born_charges_e": [{"site": "K", "mean": 1.22, "tensor": [[1.17, -0.03, -0.02], [-0.03, 1.32, -0.08], [-0.01, -0.1, 1.18]]}, {"site": "Fe", "mean": 2.29, "tensor": [[2.8, -0.17, -0.15], [-0.1, 1.85, 0.26], [-0.07, 0.49, 2.22]]}, {"site": "H1", "mean": 0.6, "tensor": [[0.96, -0.18, 0.03], [-0.27, 0.47, -0.05], [0.06, -0.06, 0.37]]}, {"site": "H2", "mean": 0.55, "tensor": [[0.46, 0.06, 0.03], [0.08, 0.51, 0.2], [0.04, 0.24, 0.68]]}, {"site": "S", "mean": 3.43, "tensor": [[3.73, -0.15, 0.07], [-0.04, 3.16, 0.36], [-0.06, 0.09, 3.41]]}, {"site": "O1", "mean": -1.04, "tensor": [[-1.13, 0.06, 0], [0.12, -0.85, 0.09], [-0.1, 0.07, -1.14]]}, {"site": "O2", "mean": -1.57, "tensor": [[-2.21, 0.14, 0.71], [0.15, -1.11, -0.12], [0.67, -0.08, -1.39]]}, {"site": "O3", "mean": -1.43, "tensor": [[-1.05, 0.08, 0.02], [0.05, -1.63, -0.74], [0.04, -0.72, -1.6]]}, {"site": "O4", "mean": -1.42, "tensor": [[-1.25, 0.2, -0.04], [0.11, -1.76, 0.39], [0, 0.43, -1.25]]}, {"site": "O5", "mean": -1.5, "tensor": [[-2.08, -0.08, -0.73], [-0.12, -1.04, -0.17], [-0.62, -0.13, -1.37]]}]}, "structure": {"cell": {"a": 5.384, "b": 6.466, "c": 7.277, "alpha": 110.37, "beta": 95.7, "gamma": 105.89}, "sites": [["K", "2i", 0.2841, 0.6777, 0.2618], ["Fe", "1a", 0, 0, 0], ["H", "2i", 0.1334, 0.9649, 0.6725], ["H", "2i", 0.1646, 0.1611, 0.3969], ["S", "2i", 0.3618, 0.6923, 0.7772], ["O", "2i", 0.0355, 0.0152, 0.3011], ["O", "2i", 0.1576, 0.7265, 0.9011], ["O", "2i", 0.2696, 0.4487, 0.6324], ["O", "2i", 0.4015, 0.857, 0.6749], ["O", "2i", 0.3877, 0.261, 0.0847]], "relaxed_in": "r²SCAN+U (U = 2.5 eV on Fe)", "starting_structure": "a calculated one from the Materials Project"}, "ground_state": {"method": "r²SCAN+U", "program": "dft", "energy_above_hull_meV_per_atom": 0, "magnetic_order": "antiferromagnetic"}, "run_times": {"this_property": ["HSE06 single point (38 atoms, 8 k-points, spin-polarised): 10 min on 16 vCPUs (Intel Xeon).", "HSE06 DFPT permittivity and Born charges with their ground state (38 atoms, 8 k-points, further k-points of its own for the field's response, spin-polarised): 6.9 min on 32 vCPUs (Intel Xeon).", "Together these used 6.3 vCPU-hours."]}}